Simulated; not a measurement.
{"formula": "BaSbBr", "space_group": "P2_1/m", "property": "lattice thermal conductivity", "of": {"temperature_K": 300}, "method": {"name": "the phonons' Boltzmann equation with three-phonon, four-phonon and isotope scattering but none by electrons, and wave-like tunnelling between branches, on forces from r²SCAN+rVV10", "program": "The DFT code, phono3py 4.13 and FourPhonon 1.3, with our own scripts for the force constants", "known_error": "In our test of r²SCAN near 300 K on 44 crystals that are bonded in three dimensions, it lay typically 13% above single crystals' measured values and 50% above polycrystals', and one in ten was off by a factor of 2. None of those was a metal or a magnet, or held hydrogen."}, "notes": ["The crystal is taken as perfectly ordered, and any mixing of its elements on one kind of site, as in a solid solution, would usually lower the conductivity, and greatly if their masses differ widely.", "The conductivity is a mean over directions, for the perfect lattice as it is at 0 K, whether or not that survives to this temperature.", "The force constants were fitted to the forces in 244 randomly displaced supercells, without the long-range forces of Born charges, which need a gap.", "The strongest bonds set the cubic forces' share, which says little of a loosely held atom.", "The carriers' medians are weighted by the heat that each mode carries, and that of the free path needn't be the product of the other two. These medians follow whichever modes still carry the heat, so more scattering can raise them.", "Branches are counted from the lowest at each wavevector.", "The phonons' mesh has 2,023 wavevectors, and a listed mode's share of the heat is that of all its equivalent wavevectors together. The modes nearest Γ also stand for the longer waves that the mesh misses, so their shares, and those of the lowest frequencies, depend on the mesh.", "Tunnelling between branches is in the conductivity, and is left out of the shares of the heat and of the medians.", "The heat capacity and the diffusivity too are the vibrations' alone.", "The supercells' electrons are smeared by 0.2 eV, which weakens any anomaly that comes from the Fermi surface.", "Wavevectors q are in the reciprocal axes of the conventional cell.", "The values leave out spin–orbit coupling.", "The remaining notes are on the crystal's structure and ground state.", "The ground state's two gaps alone don't show whether spin–orbit coupling has inverted the bands."], "caution": "Some of these results are doubtful; see the notes after them.", "values": {"conductivity_W_per_m_K": 2.8, "conductivity_by_axis_W_per_m_K": {"a": 2.9, "b": 3.5, "c": 1.9}, "isotopically_pure_conductivity_W_per_m_K": 2.8, "conductivity_in_100_nm_grains_W_per_m_K": 2.2, "conductivity_by_axis_within_one_100_nm_grain_W_per_m_K": {"a": 2.4, "b": 2.9, "c": 1.5}, "frequency_below_which_heat_is_carried_in_100_nm_grains_cm-1": {"50%": 61, "90%": 103}, "percent_of_heat_by_the_lowest_three_branches_in_100_nm_grains": 50, "lattice_thermal_diffusivity_mm2_per_s": 2.3, "isochoric_heat_capacity_MJ_per_m3_K": 1.2, "heat_carriers": {"median_free_path_nm": 14, "median_speed_km_per_s": 1.6, "median_lifetime_ps": 8.7, "percent_of_heat_capacity_that_carries_half_the_heat": 6.0}, "frequency_below_which_heat_is_carried_cm-1": {"50%": 55, "90%": 99}, "percent_of_heat_by_frequency_cm-1": {"0 to 20": 14, "20 to 40": 20, "40 to 60": 23, "60 to 80": 22, "80 to 100": 13, "100 to 120": 6, "over 120": 3}, "percent_of_heat_by_branch": {"1": 21, "2": 15, "3": 20, "4": 6, "5": 8, "6": 5, "7 to 18": 24}, "modes_that_carry_the_most_heat": [{"branch": 3, "at": "q = (0, 1/17, 0)", "equivalent_wavevectors": 2, "frequency_cm-1": 15, "speed_km_per_s": 3.4, "lifetime_ps": 88, "percent_of_heat": 1.4}, {"branch": 3, "at": "q = (1/17, 0, 0)", "equivalent_wavevectors": 2, "frequency_cm-1": 14, "speed_km_per_s": 3.2, "lifetime_ps": 78, "percent_of_heat": 1.0}, {"branch": 3, "at": "q = (0, 1/17, 1/7)", "equivalent_wavevectors": 4, "frequency_cm-1": 21, "speed_km_per_s": 3.2, "lifetime_ps": 36, "percent_of_heat": 0.9}, {"branch": 3, "at": "q = (0, 0, 1/7)", "equivalent_wavevectors": 2, "frequency_cm-1": 16, "speed_km_per_s": 3.4, "lifetime_ps": 48, "percent_of_heat": 0.9}, {"branch": 1, "at": "q = (1/17, 1/17, 0)", "equivalent_wavevectors": 4, "frequency_cm-1": 10, "speed_km_per_s": 1.6, "lifetime_ps": 130, "percent_of_heat": 0.8}, {"branch": 1, "at": "q = (0, 0, 1/7)", "equivalent_wavevectors": 2, "frequency_cm-1": 8, "speed_km_per_s": 1.8, "lifetime_ps": 150, "percent_of_heat": 0.7}, {"branch": 1, "at": "q = (1/17, 0, 0)", "equivalent_wavevectors": 2, "frequency_cm-1": 8, "speed_km_per_s": 1.9, "lifetime_ps": 160, "percent_of_heat": 0.7}, {"branch": 2, "at": "q = (0, 0, 1/7)", "equivalent_wavevectors": 2, "frequency_cm-1": 9, "speed_km_per_s": 1.8, "lifetime_ps": 130, "percent_of_heat": 0.7}], "heat_capacity_weighted_anharmonic_linewidth_percent_of_frequency": 1.2, "cubic_forces_at_classical_thermal_displacements_percent_of_harmonic": 23, "four_phonon_percent_of_heat_carrying_phonons_scattering": 15, "tunnelling_percent_of_conductivity": 3}, "structure": {"cell": {"a": 4.576, "b": 4.437, "c": 9.991, "beta": 91.29}, "sites": [["Ba", "2e", 0.2369, 0.25, 0.2785], ["Sb", "2e", 0.7094, 0.25, 0.004], ["Br", "2e", 0.2563, 0.25, 0.6182]], "relaxed_in": "r²SCAN+rVV10", "starting_structure": "a calculated one from the Alexandria database"}, "ground_state": {"method": "r²SCAN+rVV10", "program": "dft", "energy_above_hull_meV_per_atom": 0, "magnetic_order": "none"}, "notes_on_the_results": {"notes": ["In r²SCAN+rVV10 the crystal has no gap, or one of under 0.1 eV. Heat that electrons carry, which is most of a good metal's, is left out, and so is their scattering of phonons. In our test, InAs, InSb and black phosphorus, whose calculated gaps are under 0.1 eV, came within 13% of their measured conductivities. Cu, TiC and θ-TaN came within 15% of the lattice's part in published calculations that have that scattering, but W was 4 times as high. Al was about 2 to 3.5 times as high as published even without it. TiN, HfN, TaC and NbC, which were checked for their high values, were 4 to 9 times as high as published lattice parts.", "The conductivity would be 24% higher without four-phonon scattering, and 4% lower in the relaxation-time approximation.", "Our own correction for the longest sound waves, which phono3py's mesh samples poorly, gives 5% of the conductivity.", "The grains' walls are taken to scatter every phonon. The conductivity in grains includes 0.08 W/(m K) of tunnelling, which was calculated again with the walls' scattering added to the modes' widths. The values by axis within one grain include tunnelling.", "By the fitted force constants, the lowest optical mode at Γ is 50 cm⁻¹, moving the atoms mostly along b, with 69% of its kinetic energy on Ba and 29% on Br; and the lowest mode of the waves that double the cell, at q = (0, 0, 1/2), is 24 cm⁻¹, moving the atoms mostly along b, with 53% of its kinetic energy on Sb, 35% on Ba and 12% on Br. Under 40 cm⁻¹ the fit can be off by tens of cm⁻¹, and can hide a weak instability. A mode can be low because its atoms are heavy, so these shares needn't show which atom is held most loosely.", "A separate calculation of its harmonic spectrum, by frozen waves, found no imaginary mode at its own wavevectors.", "The remaining notes are on the crystal's structure and ground state.", "The ground state's bands, in r²SCAN+rVV10, touch or overlap only slightly, and that functional can close a real gap."]}, "run_times": {"this_property": ["Drawing of randomly displaced supercells: 2 s on 4 vCPUs (Intel Xeon).", "r²SCAN+rVV10 single point, 248 runs: from 5 s (18 atoms, 36 k-points) to 1.9 min (30 atoms, 72 k-points) on 16 vCPUs, summing to 2.8 h.", "phono3py and FourPhonon, phonon Boltzmann transport with three-phonon scattering and randomly sampled four-phonon processes, after a fit of force constants to given forces (6 atoms, 2,023 three-phonon q-points): 6.1 min on 16 vCPUs (Intel Xeon).", "Together these used 47 vCPU-hours."]}}